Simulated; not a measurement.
{"material": "amorphous Hf₈₉Al₁₁ oxynitride with 43% N", "nominal_atomic_percent": {"Al": 4.23, "Hf": 34.22, "N": 26.47, "O": 35.08}, "how_its_cells_were_made": "The learned potential PET-MAD-S 1.6 cooled 6 melts of about 99 atoms (starting temperature 4300 to 4500 K) at 95 to 290 K/ps, with its pressure corrected to DFT's, to 45% of their starting temperature, and then to 300 K in a few ps. VASP, in r²SCAN+rVV10 without spin, then relaxed each glass's atoms and volume at 0 K. Springs kept the hot anions from pairing. So fast a quench leaves more disorder than a real glass has, and the composition may really crystallise or unmix.", "cell": "Number 3 of 6. One cell's values scatter about the glass's.", "atoms_in_the_cell": {"Al": 5, "Hf": 34, "N": 27, "O": 35}, "structure": {"method": "A learned potential's quench, last relaxed in r²SCAN+rVV10 by our DFT code.", "cubic_cell_side_angstrom": 10.834, "positions_angstrom": {"Al": [[5.05, 2.16, 9.61], [2.63, 7.9, 2.7], [10.66, 3.37, 8.31], [9.06, 6.55, 1.31], [8.29, 7.56, 9.6]], "Hf": [[2.11, 2.33, 10.72], [2.66, 0.09, 4.1], [5.02, 2.58, 4.21], [1.62, 5.79, 6.44], [5.98, 7.61, 1.78], [5.89, 4.43, 1.8], [7.22, 4.64, 9.81], [8.19, 3.23, 4.8], [3.38, 5.93, 0.08], [9.24, 10.49, 9.19], [0.93, 10.27, 0.93], [8.22, 9.7, 1.49], [7.87, 7.06, 4.32], [4.38, 4.55, 7.33], [6.74, 8.01, 7.33], [3.34, 7.83, 8.35], [10.17, 0.49, 6.03], [0.49, 7.57, 9.99], [4.9, 0.19, 1.9], [10.74, 8.72, 3.6], [1.52, 2.78, 5.53], [10.4, 1.51, 2.95], [4.89, 6.04, 4.53], [8.86, 5.42, 7.17], [7.05, 10.63, 4.34], [10.44, 8.25, 6.8], [1.97, 0.62, 8.02], [6.08, 10.11, 9.83], [2.36, 4.26, 2.72], [7.4, 1.87, 1.06], [10.53, 5.3, 3.99], [10.1, 4.1, 0.34], [4.84, 0.12, 6.54], [7.1, 2.02, 7.51]], "N": [[10.41, 9.36, 10.48], [1.68, 4.81, 4.59], [8.94, 3.83, 9.18], [7.9, 0.32, 10.61], [0.8, 0.91, 4.58], [6.54, 6.05, 3.15], [7.84, 9.17, 8.71], [9.7, 6.98, 3.0], [2.58, 7.75, 10.21], [9.84, 9.46, 5.27], [6.16, 3.18, 0.03], [6.39, 1.64, 5.67], [7.93, 7.78, 0.58], [0.53, 1.94, 7.24], [7.02, 0.45, 2.41], [8.75, 5.22, 4.97], [7.44, 8.83, 3.28], [10.82, 4.84, 7.18], [7.29, 6.3, 8.55], [0.67, 3.31, 9.94], [4.77, 0.2, 4.21], [10.47, 6.11, 0.2], [5.28, 6.04, 0.62], [5.17, 4.24, 5.53], [5.64, 0.79, 8.33], [5.7, 9.41, 0.87], [10.12, 10.35, 2.34]], "O": [[2.87, 2.45, 3.88], [8.09, 4.97, 0.9], [3.67, 6.46, 6.45], [8.75, 0.88, 7.56], [8.05, 3.61, 6.74], [3.81, 5.8, 8.92], [2.57, 3.95, 6.94], [6.22, 6.99, 5.65], [9.22, 2.5, 1.54], [6.93, 3.27, 3.26], [3.2, 9.85, 7.51], [4.86, 0.8, 10.78], [1.22, 8.48, 1.8], [3.01, 3.96, 0.71], [0.33, 4.26, 2.22], [3.3, 2.21, 9.06], [2.49, 6.21, 2.06], [6.31, 9.64, 6.1], [8.79, 1.12, 4.54], [9.81, 7.3, 8.6], [4.35, 4.54, 3.12], [10.27, 3.15, 4.41], [0.18, 10.12, 7.66], [1.39, 7.5, 7.74], [5.8, 3.51, 8.42], [1.99, 8.96, 4.11], [5.0, 2.24, 2.17], [8.59, 7.42, 6.39], [1.66, 0.39, 10.02], [2.87, 10.6, 2.12], [4.32, 7.72, 3.15], [5.24, 8.57, 8.61], [1.03, 1.52, 1.52], [0.36, 7.03, 5.28], [3.05, 1.23, 6.21]]}}, "density": {"method": "The volume that VASP's r²SCAN+rVV10 gave after the learned potential's quench.", "known_error": "It was 4% from the measured density (root mean square) in 45 oxide glasses and dense films.", "g_per_cm3": 9.32}, "thermal_conductivity": {"method": "Calculated by the harmonic theory of Allen and Feldman, in r²SCAN+rVV10 without spin, by our plane-wave PAW DFT code. That relaxed the cell's atoms again at its volume, to 0.003 eV/Å, and found its force constants by perturbation theory, at 500 eV and Γ. They were interpolated to 4×4×4 wavevectors, with the long-ranged forces of the Born charges. A mode's diffusivity sums its couplings to the others by the heat flux, and we gave that sum's delta function a Gaussian's standard deviation of 1.2 meV, which is four spacings of the lower half of the modes. The modes have Bose–Einstein statistics, and the structure is frozen at every temperature. Anharmonicity, the long free paths of sound waves, any electrons' heat and a film's interfaces are left out.", "known_error": "It usually reads low, and it failed its check on films. For about 55 bulk oxide glasses at room temperature, it gave a median 0.8 of the measured value, and 0.65 to 1.1 for eight in ten. About a quarter of those were measured as diffusivities, which we multiplied by our own heat capacities. For 19 oxide and nitride films the median was 0.8 too, but that range was 0.5 to 1.6, and it predicted the changes between one laboratory's films no better than assuming none. In–Zn and In–Ga–Zn oxides read 0.45 to 0.75, and no oxide of Hf or Zr could be checked. Other temperatures are nearly unchecked, and the cold values can be much lower still, as Si₃N₄'s was at 100 K.", "at_300_k_w_per_m_k": 0.802, "along_x_y_and_z_at_300_k_w_per_m_k": [0.764, 0.809, 0.832], "by_temperature_w_per_m_k": {"100 K": 0.401, "150 K": 0.543, "200 K": 0.654, "250 K": 0.739, "300 K": 0.802, "400 K": 0.882, "500 K": 0.928, "600 K": 0.955}}, "dielectric_response": {"method": "Perturbation theory in r²SCAN+rVV10 by our DFT code, on a shifted 2×2×2 mesh, with the ions' part from the harmonic modes at Γ. One soft mode can dominate that part in a cell.", "known_error": "These weren't themselves checked against measurements. In 356 oxide cells both constants were a median 2% above those of a method in VASP, whose static constant erred by about 25% against measured oxides. That one was 1.6 to 1.8 times too high for five of nine films with much La or Zr, and only 0.4 to 0.6 of the four highest measured constants, those of Nb₂O₅, SrTa₂O₆, LaLuO₃ and a bismuth borate.", "electronic_dielectric_constant": 5.58, "static_dielectric_constant": 22.8, "mean_born_charges_e": {"Al": 2.94, "Hf": 4.87, "N": -3.22, "O": -2.67}}, "notes_on_the_results": {"remarks": ["1 of the 6 melts showed Bragg peaks at first, and ended amorphous only when cooled again, faster."]}, "run_times": ["r²SCAN+rVV10 relaxation, perturbation theory with a field and Allen–Feldman sums in our DFT code (101 atoms): 656 s on 16 vCPUs (AMD EPYC)."]}